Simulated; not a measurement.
{"formula": "Y4Co4Al", "space_group": "C2/m", "property": "electric field gradients and quadrupole couplings", "method": {"name": "r²SCAN", "program": "dft", "known_error": "In our tests on 74 crystals, none a known magnet or with a U, 83 quadrupole couplings lay typically 10% from the measured ones, but small ones can be far off, and in four salts with nearly degenerate d orbitals Fe's Mössbauer splittings were mostly 1.6 to 3 times too large."}, "notes": ["The gradients are for atoms at rest. Vzz is the tensor's principal value of largest size. A coupling is the size of eQVzz/h, for the isotope's tabulated quadrupole moment Q (Stone, IAEA, INDC(NDS)-0833, 2021). A site's number counts its element's sites in the structure's order.", "The gradients are those of the magnetic state, whose order, uneven filling of the orbitals or slight distortion can give a site a gradient or an asymmetry that the structure's symmetry forbids. Where it makes a site's atoms differ, the largest is given. An NQR line leaves out the hyperfine field of that order, which would split it.", "The remaining notes are on the crystal's structure and ground state.", "r²SCAN puts the magnetic metals Cr, Fe and Co too low in energy beside many of their compounds, so one that has been made can seem unstable, most of all where that element is among its competing phases.", "r²SCAN can give a metal moments that are too large, or that the real one lacks, and can choose the wrong order."], "caution": "Some of these results are doubtful; see the notes after them.", "values": {"sites": {"Y1": {"Vzz_1e21_V_per_m2": -2.87, "asymmetry": 0.04}, "Y2": {"Vzz_1e21_V_per_m2": 7.64, "asymmetry": 0.97}, "Co1": {"Vzz_1e21_V_per_m2": -3.21, "asymmetry": 0.57, "isotope": "59Co", "quadrupole_coupling_size_MHz": 32.6, "highest_NQR_line_MHz": 6.75}, "Co2": {"Vzz_1e21_V_per_m2": -1.3, "asymmetry": 0.26, "isotope": "59Co", "quadrupole_coupling_size_MHz": 13.2, "highest_NQR_line_MHz": 2.8}, "Al": {"Vzz_1e21_V_per_m2": 2.55, "asymmetry": 0.8, "Vzz_axis": "at 90° to its shortest bond (to Co)", "isotope": "27Al", "quadrupole_coupling_size_MHz": 9.05, "highest_NQR_line_MHz": 2.47}}}, "structure": {"cell": {"a": 10.289, "b": 4.172, "c": 8.784, "beta": 109.4}, "sites": [["Y", "4i", 0.1108, 0, 0.3826], ["Y", "4i", 0.2405, 0, 0.8389], ["Co", "4i", 0.4198, 0, 0.3772], ["Co", "4i", 0.4668, 0, 0.1444], ["Al", "2a", 0, 0, 0]], "relaxed_in": "r²SCAN", "starting_structure": "a guess, made by putting other elements into another crystal's structure, and relaxing or resizing it with learned potentials"}, "ground_state": {"method": "r²SCAN", "program": "dft", "energy_above_hull_meV_per_atom": 14, "magnetic_order": "antiferromagnetic", "kind_of_order_is_decided_in_this_method": false}, "notes_on_the_results": {"notes": ["By Löwdin's projections, Al's p orbital along the axis of Vzz holds 0.86 electrons, and the two across it 0.90 each on average. These counts move charge from anions to cations, so they compare only between sites with like neighbours, and to about 0.03 electron. In our tests an imbalance of under 0.2 electron followed the gradient poorly.", "At Y1, Y2, Co1 and Co2, a coarser mesh of k-points may change the gradient by up to a quarter, or by 0.04 × 10²¹ V/m² where it is small.", "Where the asymmetry is near 1, Vzz's sign and axis say little.", "The remaining notes are on the crystal's structure and ground state.", "The magnetic order is undecided, since the lowest states are too close to rank with confidence.", "In its magnetic order, a distortion strains the crystal by up to 0.6% and shifts atoms by up to 0.02 Å, which is averaged out in the structure that is given."]}, "run_times": {"this_property": ["r²SCAN single point with electric field gradients, 2 runs (18 atoms, spin-polarised): 3.1 min (270 k-points) and 7.2 min (576 k-points) on 16 vCPUs (AMD EPYC).", "r²SCAN single point (18 atoms, 288 k-points, spin-polarised): 3.5 min on 16 vCPUs (AMD EPYC).", "Together these used 3.7 vCPU-hours."]}}